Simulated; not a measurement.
{"formula": "Ca3Pd7B2", "space_group": "R-3m", "property": "plasma frequency and Fermi velocity", "method": {"name": "r²SCAN", "program": "The DFT code and BoltzTraP2 26.3.1", "known_error": "In our tests on 28 metals, its plasma frequencies missed the measured ones by 13% in the median and were mostly too high, most of all in the magnets Fe and FeSn, at 1.7 and 2.6 times the measured."}, "notes": ["BoltzTraP2 interpolated the bands from 14333 irreducible k-points. The sums over the Fermi surface are at 300 K, without spin–orbit coupling. The plasma frequency is Drude's, unscreened. All electrons are taken to have one mean free path λ, which isn't calculated. Correlations that make electrons heavier are left out."], "structure": {"cell": {"a": 5.502, "c": 22.732}, "sites": [["Ca", "3a", 0, 0, 0], ["Ca", "6c", 0, 0, 0.1447], ["Pd", "3b", 0, 0, 0.5], ["Pd", "18h", 0.166, 0.834, 0.3977], ["B", "6c", 0, 0, 0.3321]], "relaxed_in": "r²SCAN", "starting_structure": "a calculated one, made by putting other elements into a structure from the Materials Project or the Crystallography Open Database and relaxing it with the learned potential PET-OMat"}, "values": {"plasma_frequency_eV": 3.01, "rms_fermi_velocity_1e5_m_per_s": 5.53, "resistivity_times_mean_free_path_1e-16_ohm_m2": 32.0, "lowest_plasma_frequency_eV": 2.44, "highest_plasma_frequency_eV": 3.9, "resistivity_times_mean_free_path_along_best_axis_1e-16_ohm_m2": 21.0, "resistivity_times_mean_free_path_along_worst_axis_1e-16_ohm_m2": 43.5}, "ground_state": {"method": "r²SCAN", "program": "dft", "energy_above_hull_meV_per_atom": 22, "magnetic_order": "none"}, "notes_on_the_results": {"notes": ["The plasma frequency is 2.44 eV in the ab plane and 3.90 along c, with a root mean square of 3.01. On their own k-mesh, these sums have 0.19 states per eV and atom at the Fermi level.", "The resistivity times λ is 43.5 × 10⁻¹⁶ Ω m² in the ab plane and 21.0 along c, with a harmonic mean of 32.0."]}, "run_times": {"this_property": ["r²SCAN single point with band energies (12 atoms, 245 k-points, bands at 48 k-points): 23 s on 4 vCPUs (AMD EPYC).", "r²SCAN single point with band energies, 31 runs (12 atoms, 245 k-points): from 13 s (bands at 132 k-points) to 38 s (bands at 1,119 k-points) on 16 vCPUs, summing to 14 min.", "BoltzTraP2, band interpolation and Boltzmann transport, 5 runs (12 atoms, 4 bands): from 4 s (48 irreducible k-points) to 41 s (2,238 irreducible k-points) on 4 vCPUs (AMD EPYC), summing to 62 s.", "BoltzTraP2, band interpolation and Boltzmann transport, 2 runs (12 atoms, 4 bands): 3.5 min (6,944 irreducible k-points) and 20 min (14,333 irreducible k-points) on 32 vCPUs (AMD EPYC).", "Together these used 17 vCPU-hours."]}}